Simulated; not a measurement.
{"material": "Sb(0001) on ZnO(10−10) (wurtzite structure)", "family": "metal films on oxides and halides", "design": {"metal": "Sb(0001)", "substrate": "ZnO(10-10)"}, "interface": "Sb(0001) on ZnO(10−10) (wurtzite structure)", "metal_structure": "α-arsenic", "model": "A clean film on a clean face, at 0 K. It is strained to a common cell with at least six of its atoms to a layer, and never to a smaller one or a multiple of that, even where the two lattices match, so it usually meets the face at many different sites. The work of adhesion is the work to part them, or twice the metal's surface energy if that is less. The contact angle follows from it by the Young–Dupré equation.", "method": "r²SCAN+rVV10 with PAW at 450 eV, in the DFT code. The learned potential PET-MAD searched for the face's reconstruction and the film's placing, and DFT relaxed the lowest that it found, with the ceramic's lower half held and the film's outer layers rigid. There is no dipole correction. Each material's crystal and surface energy, and an insulator's band edges, were calculated once beforehand, and aren't among this design's timed runs.", "check_against_measurements": {"summary": "The work of adhesion was compared with published wetting, mostly read at second hand (Harding 1970, Ogino 1973, Li 1992, Gladkikh 2015, and others). Nearly all is of liquid drops, whose works were divided by 0.78, the median ratio of the liquids' measured tensions to the calculated surface energies. On 46 pairs, changes were 0.73 J/m² off, against 0.84 for predicting none, but changes of substrate alone were no better than predicting none, and Fe, Co and Ni on silica came out about 1 J/m² too low. So the least change is supported only for a change of metal. A single contact angle, fitted to all pairs, does better, at 0.60. Pairs that reacted in the laboratory were left out, though some are allowed here, such as Ti on MgO. The angle was not scored, and the height and the barrier are unchecked. Three pairs that were found later, on Y₂O₃ and BaTiO₃, were missed by 0.4 to 0.6 J/m², and leave those figures nearly as they are. Only 16 of the listed crystals were compared, so the rest are unchecked, as are films of Sb, Bi and compounds.", "properties": {"work of adhesion": {"bar": "missed, with an error in a change of 0.73 J/m² where at most 0.45 was allowed, and 73% of signs right where 80% were needed", "least_change_taken_as_resolved": "0.8 J/m²"}}, "failed": {"a work of adhesion's change between two substrates": "an error in a change of 0.68 J/m², against a bar of 0.45 and 0.60 for predicting no change"}}, "warnings": ["A barrier below about 1 eV may be no barrier at all, since r²SCAN's Fermi level stops near its own conduction edge, which lies up to 0.8 eV below HSE06's.", "To fit the cell, the film is strained by over 7% in one direction, far more than a thick film would hold. The work to part is that strained film's, while the metal's surface energy, which sets the contact angle and caps the work of adhesion, is the unstrained one."], "work_of_adhesion_J_per_m2": 0.57, "work_to_part_J_per_m2": 0.57, "work_to_part_before_sides_relax_J_per_m2": 0.76, "work_to_part_by_PET_MAD_J_per_m2": 0.35, "contact_angle_degrees": 24, "metal_surface_energy_J_per_m2": 0.3, "ceramic_surface_energy_mean_of_both_faces_J_per_m2": 1.3, "first_layer_above_highest_ceramic_atom_angstrom": 2.34, "first_layer_to_nearest_ceramic_atom": {"Sb–Zn": {"least_angstrom": 2.68, "mean_angstrom": 2.97}, "Sb–O": {"least_angstrom": 2.27, "mean_angstrom": 3.0}}, "in_the_top_angstrom_of_a_cell_of_the_bare_face": "2 O and 2 Zn", "area_angstrom2": 100.5, "film_principal_strains": [0.085, -0.0479], "angle_as_laid_between_film_shortest_in_plane_bond_and_face_shortest_repeat_degrees": 21.9, "k_mesh": [3, 2, 1], "electron_barrier_with_HSE06_edges_eV": 0.39, "ceramic_HSE06_gap_on_its_mesh_eV": 2.56, "barrier_range_over_the_middle_atoms_eV": 0.43, "barrier_definition": "The bulk's HSE06 conduction edge, lined up on the electrostatic potential at the slab's middle atoms, less the slab's r²SCAN+rVV10 Fermi level. The range is the span of those atoms' line-ups. That span is between single sites of a thin, relaxed slab, and isn't the mean's error. In 173 test designs the innermost atoms alone moved the mean by at most about 0.25 eV.", "bulk_HSE06_and_r2SCAN_edges_seconds_on_16_CPUs": 14, "crystals": ["Sb is indexed in R-3m, with a = 4.328 Å, c = 11.344 Å, as DFT relaxed it. It started from the Crystallography Open Database's entry 9009655, which PET-MAD relaxed first."], "structure_relaxed_by_PET_MAD": {"cell_angstrom": [[6.45, 5.195, 0.0], [-6.45, 10.391, 0.0], [0.0, 0.0, 29.054]], "elements": ["Zn", "Zn", "Zn", "Zn", "Zn", "Zn", "O", "O", "O", "O", "O", "O", "Zn", "Zn", "Zn", "Zn", "Zn", "Zn", "O", "O", "O", "O", "O", "O", "Zn", "Zn", "Zn", "Zn", "Zn", "Zn", "O", "O", "O", "O", "O", "O", "Zn", "Zn", "Zn", "Zn", "Zn", "Zn", "O", "O", "O", "O", "O", "O", "Zn", "Zn", "Zn", "Zn", "Zn", "Zn", "O", "O", "O", "O", "O", "O", "Zn", "Zn", "Zn", "Zn", "Zn", "Zn", "O", "O", "O", "O", "O", "O", "Sb", "Sb", "Sb", "Sb", "Sb", "Sb", "Sb", "Sb", "Sb", "Sb", "Sb", "Sb", "Sb", "Sb", "Sb", "Sb", "Sb", "Sb", "Sb", "Sb", "Sb", "Sb", "Sb", "Sb", "Sb", "Sb", "Sb", "Sb", "Sb", "Sb", "Sb", "Sb", "Sb", "Sb", "Sb", "Sb"], "positions_angstrom": [[-0.003, 5.362, 5.77], [-0.003, 10.558, 5.77], [-3.228, 10.558, 5.77], [3.222, 5.362, 5.77], [-3.228, 5.362, 5.77], [-0.003, 0.166, 5.77], [0.0, 7.181, 5.5], [0.0, 12.377, 5.5], [-3.225, 12.377, 5.5], [3.226, 7.181, 5.5], [-3.225, 7.181, 5.5], [0.0, 1.986, 5.5], [-1.612, 7.779, 6.318], [-1.612, 12.974, 6.318], [1.614, 2.583, 6.318], [1.614, 7.779, 6.318], [1.614, 12.974, 6.318], [4.839, 7.779, 6.318], [-1.615, 9.746, 6.381], [4.835, 4.55, 6.381], [1.61, 4.55, 6.381], [1.61, 9.746, 6.381], [-4.84, 9.746, 6.381], [-1.615, 4.55, 6.381], [-1.613, 5.197, 8.28], [-1.613, 10.393, 8.28], [-4.838, 10.393, 8.28], [1.612, 5.197, 8.28], [1.612, 10.393, 8.28], [4.838, 5.197, 8.28], [-1.613, 7.169, 8.28], [-1.613, 12.364, 8.28], [1.612, 1.973, 8.28], [1.612, 7.169, 8.28], [1.612, 12.364, 8.28], [4.838, 7.169, 8.28], [-0.003, 7.793, 9.17], [-0.0, 13.012, 9.126], [3.236, 2.598, 9.146], [3.226, 7.794, 9.177], [-3.22, 7.815, 9.142], [-0.014, 2.611, 9.138], [-0.004, 9.76, 9.181], [-0.01, 14.982, 9.208], [3.215, 4.577, 9.24], [3.235, 9.762, 9.174], [-3.225, 9.786, 9.196], [0.014, 4.583, 9.232], [-0.034, 5.191, 11.131], [-0.028, 10.387, 11.094], [-3.197, 10.364, 11.12], [3.249, 5.239, 11.117], [3.253, 10.396, 11.07], [-0.03, 15.589, 11.138], [0.005, 7.147, 11.09], [-0.033, 12.358, 11.011], [-3.178, 12.365, 11.095], [3.207, 7.193, 11.11], [-3.221, 7.178, 11.044], [-0.035, 1.988, 11.049], [-1.62, 7.842, 11.923], [-1.573, 13.143, 11.844], [1.61, 2.661, 11.645], [1.59, 7.977, 11.822], [-4.858, 7.909, 11.716], [-1.628, 2.653, 12.026], [-1.597, 9.729, 11.993], [4.805, 4.617, 12.049], [1.619, 4.555, 12.106], [1.625, 9.862, 11.899], [-4.845, 9.778, 11.934], [-1.619, 4.563, 11.999], [0.103, 12.929, 14.475], [-1.145, 17.265, 14.488], [-2.083, 21.694, 14.26], [3.34, 15.492, 14.432], [2.097, 19.823, 14.291], [-5.402, 18.952, 14.533], [0.826, 15.303, 15.905], [-0.406, 19.713, 15.777], [-1.435, 23.942, 15.994], [4.148, 17.761, 15.989], [-3.646, 16.974, 15.882], [-4.544, 21.371, 15.821], [-0.843, 10.948, 18.263], [-1.918, 15.278, 18.263], [-2.993, 19.607, 18.263], [2.382, 13.546, 18.263], [1.308, 17.875, 18.263], [0.232, 22.205, 18.263], [-0.126, 13.257, 19.773], [-1.201, 17.587, 19.773], [-2.276, 21.916, 19.773], [3.099, 15.855, 19.773], [2.024, 20.184, 19.773], [-5.501, 19.318, 19.773], [0.591, 15.566, 22.044], [-0.484, 19.896, 22.044], [-1.559, 24.225, 22.044], [3.816, 18.164, 22.044], [-3.709, 17.298, 22.044], [-4.784, 21.628, 22.044], [-0.843, 10.948, 23.554], [-1.918, 15.278, 23.554], [-2.993, 19.607, 23.554], [2.382, 13.546, 23.554], [1.308, 17.875, 23.554], [0.232, 22.205, 23.554]]}, "structure_relaxed_by_DFT": {"cell_angstrom": [[6.45, 5.195, 0.0], [-6.45, 10.391, 0.0], [0.0, 0.0, 29.054]], "elements": ["Zn", "Zn", "Zn", "Zn", "Zn", "Zn", "O", "O", "O", "O", "O", "O", "Zn", "Zn", "Zn", "Zn", "Zn", "Zn", "O", "O", "O", "O", "O", "O", "Zn", "Zn", "Zn", "Zn", "Zn", "Zn", "O", "O", "O", "O", "O", "O", "Zn", "Zn", "Zn", "Zn", "Zn", "Zn", "O", "O", "O", "O", "O", "O", "Zn", "Zn", "Zn", "Zn", "Zn", "Zn", "O", "O", "O", "O", "O", "O", "Zn", "Zn", "Zn", "Zn", "Zn", "Zn", "O", "O", "O", "O", "O", "O", "Sb", "Sb", "Sb", "Sb", "Sb", "Sb", "Sb", "Sb", "Sb", "Sb", "Sb", "Sb", "Sb", "Sb", "Sb", "Sb", "Sb", "Sb", "Sb", "Sb", "Sb", "Sb", "Sb", "Sb", "Sb", "Sb", "Sb", "Sb", "Sb", "Sb", "Sb", "Sb", "Sb", "Sb", "Sb", "Sb"], "positions_angstrom": [[-0.003, 5.362, 5.77], [-0.003, 10.558, 5.77], [-3.228, 10.558, 5.77], [3.222, 5.362, 5.77], [-3.228, 5.362, 5.77], [-0.003, 0.166, 5.77], [0.0, 7.181, 5.5], [0.0, 12.377, 5.5], [-3.225, 12.377, 5.5], [3.226, 7.181, 5.5], [-3.225, 7.181, 5.5], [0.0, 1.986, 5.5], [-1.612, 7.779, 6.318], [-1.612, 12.974, 6.318], [1.614, 2.583, 6.318], [1.614, 7.779, 6.318], [1.614, 12.974, 6.318], [4.839, 7.779, 6.318], [-1.615, 9.746, 6.381], [4.835, 4.55, 6.381], [1.61, 4.55, 6.381], [1.61, 9.746, 6.381], [-4.84, 9.746, 6.381], [-1.615, 4.55, 6.381], [-1.613, 5.197, 8.28], [-1.613, 10.393, 8.28], [-4.838, 10.393, 8.28], [1.612, 5.197, 8.28], [1.612, 10.393, 8.28], [4.838, 5.197, 8.28], [-1.613, 7.169, 8.28], [-1.613, 12.364, 8.28], [1.612, 1.973, 8.28], [1.612, 7.169, 8.28], [1.612, 12.364, 8.28], [4.838, 7.169, 8.28], [-0.002, 7.792, 9.179], [0.002, 13.01, 9.137], [3.236, 2.592, 9.158], [3.226, 7.793, 9.194], [-3.221, 7.802, 9.165], [-0.016, 2.606, 9.15], [-0.005, 9.758, 9.158], [-0.009, 14.979, 9.19], [3.216, 4.571, 9.214], [3.233, 9.76, 9.154], [-3.226, 9.776, 9.171], [0.012, 4.579, 9.209], [-0.047, 5.194, 11.12], [-0.036, 10.379, 11.087], [-3.209, 10.347, 11.097], [3.237, 5.236, 11.1], [3.253, 10.39, 11.066], [-0.035, 15.577, 11.139], [-0.004, 7.15, 11.074], [-0.039, 12.349, 10.998], [-3.188, 12.352, 11.084], [3.197, 7.188, 11.105], [-3.239, 7.177, 11.053], [-0.033, 1.973, 11.035], [-1.627, 7.824, 11.93], [-1.577, 13.122, 11.846], [1.603, 2.652, 11.668], [1.582, 7.966, 11.851], [-4.878, 7.88, 11.784], [-1.629, 2.626, 12.027], [-1.608, 9.715, 11.96], [4.793, 4.596, 12.015], [1.603, 4.568, 12.057], [1.619, 9.86, 11.864], [-4.847, 9.765, 11.914], [-1.626, 4.527, 11.955], [0.14, 12.896, 14.451], [-1.095, 17.27, 14.483], [-2.041, 21.706, 14.296], [3.336, 15.478, 14.405], [2.122, 19.812, 14.238], [-5.376, 18.899, 14.523], [0.876, 15.245, 15.926], [-0.366, 19.712, 15.787], [-1.411, 23.956, 16.012], [4.148, 17.763, 15.925], [-3.596, 16.944, 15.863], [-4.502, 21.306, 15.808], [-0.844, 10.953, 18.197], [-1.919, 15.282, 18.197], [-2.994, 19.612, 18.197], [2.381, 13.55, 18.197], [1.306, 17.88, 18.197], [0.231, 22.21, 18.197], [-0.127, 13.262, 19.707], [-1.202, 17.592, 19.707], [-2.277, 21.921, 19.707], [3.098, 15.86, 19.707], [2.023, 20.189, 19.707], [-5.502, 19.323, 19.707], [0.59, 15.571, 21.978], [-0.485, 19.901, 21.978], [-1.56, 24.23, 21.978], [3.815, 18.169, 21.978], [-3.711, 17.303, 21.978], [-4.786, 21.632, 21.978], [-0.844, 10.953, 23.488], [-1.919, 15.282, 23.488], [-2.994, 19.612, 23.488], [2.381, 13.55, 23.488], [1.306, 17.88, 23.488], [0.231, 22.21, 23.488]]}, "run_times": ["search of a film's placings with PET-MAD (108 atoms): 77 s on 16 vCPUs (AMD EPYC).", "r²SCAN+rVV10 relaxation of a slab, 5 runs (36 to 108 atoms): 24 to 150 s each on 16 vCPUs (AMD EPYC, Intel Xeon).", "r²SCAN+rVV10 levels of a slab (108 atoms): 63 s on 16 vCPUs (AMD EPYC)."]}